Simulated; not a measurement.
{"formula": "AgHgPuO5", "space_group": "C2/c", "property": "refractive index and optical absorption", "method": {"name": "r²SCAN by independent particles, moved to HSE06's gap, without excitons, local fields, phonons or spin–orbit coupling", "program": "dft", "known_error": "We have no test on magnets, and in our tests on 54 other crystals with direct gaps over 1.2 eV, it missed the refractive index measured below the gap by 3% on average."}, "notes": ["Spin–orbit coupling, which is left out, splits a partly filled f shell, and may change the gap and this spectrum markedly.", "The onsets share the error of HSE06's gap. We have no test on such magnets, and in our tests on four magnetic dioxides of actinides HSE06 missed the measured gap by 0.3 eV on average.", "The remaining notes are on the crystal's structure and ground state.", "A partly filled 5f shell has several states in r²SCAN, and a calculation can end in one that is up to 0.1 eV per atom above the lowest, with another gap and another ranking of the magnetic orders.", "r²SCAN puts the filled 5f levels of plutonium too high and the empty ones too low, so the real gap may be much wider than r²SCAN's, as it was by 1.5 to 2 eV in our tests of three dioxides.", "With spin–orbit coupling a gap in r²SCAN is usually too narrow, so it needn't be nearer the real one than the gap without.", "r²SCAN can choose the wrong magnetic order, or give one to a crystal that really has none."], "caution": "Some of these results are doubtful; see the notes after them.", "structure": {"cell": {"a": 7.241, "b": 10.729, "c": 7.386, "beta": 111.59}, "sites": [["Ag", "4e", 0, -0.0039, 0.25], ["Hg", "4e", 0, 0.4357, 0.25], ["Pu", "4c", 0.25, 0.25, 0], ["O", "4e", 0, 0.7099, 0.25], ["O", "8f", 0.0924, 0.1666, 0.0983], ["O", "8f", 0.1928, 0.4276, 0.113]], "relaxed_in": "r²SCAN", "starting_structure": "a calculated one from the Alexandria database"}, "values": {"refractive_index_at_long_wavelengths": 2.44, "electronic_permittivity": 5.95, "refractive_index_at_589_nm": 3.01, "refractive_index_at_589_nm_by_polarisation": {"at 28° from c": 2.65, "along b": 2.84, "at 50° from a": 3.48}, "birefringence_at_long_wavelengths": 0.13, "birefringence_at_589_nm": 0.829, "abbe_number": null, "onset_of_direct_absorption_at_1_per_μm_eV": 1.91, "onset_above_band_gap_eV": 0.04, "onset_of_direct_absorption_at_10_per_μm_eV": 2.15, "direct_absorption_at_589_nm_per_μm": 8.8, "efficiency_of_an_ideal_solar_cell_0.5_μm_thick_by_direct_absorption_percent": 24.0}, "ground_state": {"method": "r²SCAN", "program": "dft", "energy_above_hull_meV_per_atom": 62, "magnetic_order": "antiferromagnetic"}, "notes_on_the_results": {"notes": ["Every transition is moved up by 1.03 eV, which makes the least direct gap 1.91 eV, as in HSE06. The band gap in HSE06 is 1.86 eV, and without phonons nothing is absorbed between the two.", "The transition across r²SCAN's least direct gap is weak: its Kane energy 2|p|²/m is 0.04 eV, as a mean over polarisations. No transition at that point up to 3.0 eV higher has a mean Kane energy of 1 eV.", "Some polarisation reaches 1 per μm at 1.91 eV, and at 2.02 eV all of them do, a spread of 0.12 eV. The first polarisation lies along b and the last at 17° from a, 90° apart.", "Up to 9 eV, the mean ε₂, smoothed by 0.1 eV, has peaks of 5.5 at 2.4 eV, 4.3 at 3.3 eV, 4.0 at 6.3 eV and 3.9 at 7.4 eV.", "Light of 589 nm lies above the direct gap, so the index there is the real part of a complex one, which we haven't tested and which can change fast with the wavelength. The mean index doesn't rise from 656 nm to 486, where it is 3.03 and 2.22, so it has no Abbe number.", "Sunlight (AM1.5G) offers 17.9 mA/cm² above the band gap of 1.86 eV, of which a film 500 nm thick on a mirror, with no reflection at its front, absorbs 16.7. With only the radiative loss of a perfect absorber with that gap, a film's efficiency would be 24.0%. That is as uncertain as the absorption near the edge.", "The shift exceeds the gap that it corrects, so the strength of the absorption near the edge is uncertain. Where that absorption is strong, the index is uncertain too, even at long wavelengths. In a magnet one shift for all transitions is crude, and those within an ion's own shell, which colour many such crystals, are missing. With Pu, spin–orbit coupling could lower the edge by anything from almost nothing to about 1.2 eV, and no value from this spectrum is corrected for that. If p, d or f levels of Hg and Pu form a band edge, spin–orbit coupling mixes them, which can brighten a weak or forbidden transition, though not one that parity forbids, and can shrink the spread between polarisations. r²SCAN misplaces the f levels of Pu, so the transitions from or to them are unreliable.", "The remaining notes are on the crystal's structure and ground state.", "The ground state's moments on plutonium are the spins alone, without the orbital moments that spin–orbit coupling brings. The real moments on plutonium, and their order, may be quite different, or they may vanish.", "The ground state's band edges weren't searched for again with spin–orbit coupling, so its gap with that may be too wide."]}, "run_times": {"this_property": ["HSE06 single point with band energies, 2 runs (32 atoms, 20 k-points, bands at 8 k-points, spin-polarised): 15 to 20 min each on 32 vCPUs (Intel Xeon).", "PBEsol+U single point, 2 runs (32 atoms, 8 k-points, spin-polarised): 73 s to 2.0 min each on 4 vCPUs (Intel Xeon).", "PBEsol+U search for the lowest filling of the orbitals (32 atoms, 8 k-points, spin-polarised, light settings): 11 min on 4 vCPUs (Intel Xeon).", "r²SCAN single point with independent-particle optics, 2 runs (32 atoms, 80 k-points, spin-polarised): 3.1 min (1 k-point for the optics, 91 empty bands) and 65 min (156 empty bands, k·p interpolation between the k-points) on 16 vCPUs (Intel Xeon).", "Together these used 38 vCPU-hours."]}}